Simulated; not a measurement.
{"formula": "BaY2Si2O7F2", "space_group": "P-1", "property": "orbital make-up of the electronic states", "method": {"name": "r²SCAN, with Löwdin's projections of the states", "program": "our DFT code", "known_error": "In our tests on 61 crystals, our DFT code and VASP agreed within 0.05 eV on a centre and 1 point on a share nine times in ten, but another choice of orbitals often changes a share by 10 to 60% of itself, and typically moves a centre by 0.1 eV, or by 0.3 for an early metal's d and 0.7 for a metal's p."}, "notes": ["Our DFT code projects the states on free atoms' orbitals, made orthogonal by Löwdin's method, and our own script averages over energy, so counts and shares are approximate.", "A shell's centre is the mean energy of the middle 80% of its filled states, over all its element's atoms, and its marks are the means around their 10% and 90% points. Its count includes its share of the bonds, so a formally empty shell has one too.", "What a shell has below the lowest energy that is counted, as in the 2s bands of N, O and F, is left out, so its count can be short.", "Energies are from the valence-band top, and states are counted down to −12 eV, or −17 for Ba 5p. A shell may have gaps between its marks, so its centre is a mean and needn't be a level. Weight in a distant band can pull a mark far out, and the centre too.", "The shares of the highest filled and the lowest empty state are means over any states that are degenerate with them. Those within 0.3 eV can differ, since a flatter band nearby can outweigh that state.", "The rest of the states lies in shells that aren't named, such as most elements' outer s, or in no orbital, as between the atoms. At the lowest empty state it is so large that the named shells are a poor description. Most metals' empty p shells aren't projected on, so their neighbours' counts and shares take in part of that weight.", "The empty d shell of Ba is projected on for the shares, and not for the counts.", "The d shells of Ba and Y are wide enough to take in part of the neighbours' states, so their weight in the filled states can be too high.", "These states are calculated without spin–orbit coupling, which would split Ba 5p.", "The remaining notes are on the crystal's structure and ground state.", "The gap in r²SCAN is typically 20 to 30% too narrow, by our tests."], "structure": {"cell": {"a": 5.168, "b": 6.842, "c": 11.744, "alpha": 92.96, "beta": 102.14, "gamma": 111.48}, "sites": [["Ba", "2i", 0.094, 0.3803, 0.2497], ["Y", "2i", 0.1729, 0.2017, 0.624], ["Y", "2i", 0.3166, 0.1948, 0.9559], ["Si", "2i", 0.2722, 0.9321, 0.218], ["Si", "2i", 0.372, 0.7516, 0.5656], ["O", "2i", 0.0215, 0.2737, 0.7909], ["O", "2i", 0.1272, 0.8534, 0.5558], ["O", "2i", 0.1722, 0.0587, 0.1168], ["O", "2i", 0.2942, 0.554, 0.6399], ["O", "2i", 0.3171, 0.0689, 0.3476], ["O", "2i", 0.4253, 0.7027, 0.4395], ["O", "2i", 0.448, 0.1183, 0.7846], ["F", "2i", 0.2862, 0.8261, 0.9457], ["F", "2i", 0.346, 0.4817, 0.0705]], "relaxed_in": "r²SCAN", "starting_structure": "a measured one from the Crystallography Open Database"}, "values": {"filled_shells": {"Ba 5p": {"electrons_per_atom": 5.9, "centre_eV": -10.07, "lower_mark_eV": -10.2, "upper_mark_eV": -8.7}, "Y 4d": {"electrons_per_atom": 1.1, "centre_eV": -3.07, "lower_mark_eV": -4.9, "upper_mark_eV": -1.2}, "Si 3p": {"electrons_per_atom": 0.9, "centre_eV": -3.94, "lower_mark_eV": -6.0, "upper_mark_eV": -2.0}, "O 2p": {"electrons_per_atom": 5.1, "centre_eV": -2.32, "lower_mark_eV": -5.1, "upper_mark_eV": -0.7}, "F 2p": {"electrons_per_atom": 5.6, "centre_eV": -3.05, "lower_mark_eV": -3.9, "upper_mark_eV": -2.0}}, "shares_within_0.3_eV_of_the_valence_band_top_percent": {"O 2p": 95, "Ba 5d": 1, "Y 4d": 1, "the rest": 2}, "shares_within_0.3_eV_of_the_conduction_band_bottom_percent": {"Y 4d": 52, "Ba 5d": 26, "O 2p": 5, "Si 3p": 3, "F 2p": 1, "the rest": 14}, "shares_of_the_highest_filled_state_percent": {"O 2p": 96, "Ba 5d": 1, "Y 4d": 1, "the rest": 2}, "shares_of_the_lowest_empty_state_percent": {"Y 4d": 21, "Ba 5d": 19, "O 2p": 2, "Si 3p": 2, "the rest": 56}}, "ground_state": {"method": "r²SCAN", "program": "our DFT code", "energy_above_hull_meV_per_atom": 0, "magnetic_order": "none"}, "notes_on_the_results": {"notes": ["The highest energy at which Ba 5p holds most of the states is −9.89 eV, and the next band begins 2.60 eV above that."]}, "run_times": {"this_property": ["Our DFT code, r²SCAN single point with density of states, 2 runs (28 atoms, 72 k-points, 540-point k-mesh for the density of states): 92 s each on 16 vCPUs (AMD EPYC).", "Of these, the runs added for the analysis of the shells (methods run: r²SCAN) used 25 vCPU-minutes.", "Of these, the runs added for the analysis of the band edges (methods run: r²SCAN) used 25 vCPU-minutes.", "A calculation may also rest on runs that weren't added for it."]}}